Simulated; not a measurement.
{"formula": "LuBO3", "space_group": "R-3c", "property": "Bader charges", "method": {"name": "r²SCAN, with Bader's analysis of the density", "program": "our DFT code", "known_error": "In our tests on over 100 crystals, our DFT code's and VASP's mean charges of an element differed by 0.01 e in the median, and by about 0.3 e at most, in perchlorates, where our DFT code's match a calculation with all the electrons."}, "notes": ["A Bader charge is not an oxidation state: in a salt it's usually smaller, and in an alloy it also counts how the atoms share the space.", "Our own script averages the atoms' charges, and gives any maximum of the density on a bond between two like atoms of a non-metal or metalloid to those atoms.", "The remaining notes are on the crystal's structure and ground state.", "A real form can lie above another if it is made at high pressure or temperature. DFT can also misrank two forms, as r²SCAN puts rutile above anatase, and hcp Co above bcc.", "The gap in r²SCAN is typically 20 to 30% too narrow, by our tests."], "caution": "The crystal's structure or ground state is in some doubt; see the notes after the results.", "values": {"mean_charges_e": {"Lu": 2.3, "B": 2.42, "O": -1.57}, "mean_basin_volumes_Å3": {"Lu": 11.9, "B": 1.5, "O": 14.3}}, "structure": {"cell": {"a": 4.915, "c": 16.156}, "sites": [["Lu", "6b", 0, 0, 0], ["B", "6a", 0, 0, 0.25], ["O", "18e", 0.2804, 0, 0.25]], "relaxed_in": "r²SCAN", "starting_structure": "a measured one from the Crystallography Open Database"}, "ground_state": {"method": "r²SCAN", "program": "our DFT code", "energy_above_hull_meV_per_atom": 13, "magnetic_order": "none"}, "notes_on_the_results": {"notes": ["The remaining notes are on the crystal's structure and ground state.", "The crystal lies 13 meV per atom above another structure of this formula, one built by analogy with a form of ErBO₃, in space group C2/c."]}, "run_times": {"this_property": ["Our DFT code, r²SCAN single point with Bader charges (10 atoms, 432 k-points): 11 s on 4 vCPUs (AMD EPYC)."]}}